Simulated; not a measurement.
{"formula": "Ti2MoZn", "space_group": "Fm-3m", "property": "relaxed structure and formation energy", "method": {"name": "r²SCAN", "program": "dft", "known_error": "On alloys and other crystals with few anions or none in our tests, it missed measured formation enthalpies by 0.05 eV per atom and volumes by 1.5% on average. Its competing phases and elements may have used any of our builds. Put on one zero, their energies agreed within 0.13 meV per atom in nine of ten, but about one magnetic run in fifty ended in another state."}, "notes": ["A learned potential took the relaxation's first steps, and DFT finished it. No distortion of lower symmetry was looked for, except any that an order of spins or orbitals brings, so the crystal may be unstable against one.", "The hull is built from a list of measured and predicted phases of these elements, in the same method. Most of those were relaxed by a learned potential and then loosely by DFT, which in a few left the potential's cell as it was.", "In our tests the cohesive energies of 22 transition metals missed by 0.4 eV per atom on average, and a compound carries its elements' errors in proportion.", "The states at the Fermi level are averaged over about 0.1 eV.", "The formation energy is relative to ω-Ti (lower in r²SCAN than its usual form), bcc Mo and hcp Zn."], "caution": "Some of these results are doubtful; see the notes after them.", "structure": {"cell": {"a": 6.28}, "sites": [["Ti", "8c", 0.25, 0.25, 0.25], ["Mo", "4a", 0, 0, 0], ["Zn", "4b", 0.5, 0.5, 0.5]], "relaxed_in": "r²SCAN", "before_relaxation": {"source": "a calculated one from the Open Quantum Materials Database", "space_group": "Fm-3m", "cell": {"a": 6.294}, "sites": [["Ti", "8c", 0.25, 0.25, 0.25], ["Mo", "4a", 0, 0, 0], ["Zn", "4b", 0.5, 0.5, 0.5]]}}, "values": {"formation_energy_eV_per_atom": -0.176, "energy_above_hull_meV_per_atom": 37, "cohesive_energy_eV_per_atom": 4.29, "band_gap_eV": 0.0, "states_at_fermi_level_per_eV_per_atom": 1.01, "unenhanced_sommerfeld_coefficient_mJ_per_K2_per_mol_of_atoms": 2.37, "density_g_per_cm3": 6.89, "volume_Å3_per_atom": 15.48, "magnetic_order": "none", "dimensions_of_bonding": 3, "is_polar": false, "nearest_neighbours_Å": {"Ti–Mo": 2.72, "Ti–Zn": 2.72}, "neighbours": {"Ti": "4 Zn at 2.72 Å, 4 Mo at 2.72 Å and 6 Ti at 3.14 Å", "Mo": "8 Ti at 2.72 Å and 6 Zn at 3.14 Å", "Zn": "8 Ti at 2.72 Å and 6 Mo at 3.14 Å"}, "lowest_mixture_of_other_formulas": [{"formula": "Ti3MoZn2", "space_group": "Cmmm", "share_of_atoms": 0.75, "formation_energy_eV_per_atom": -0.228, "structure_is_by_analogy": true}, {"formula": "Ti3Mo2", "space_group": "R-3m", "share_of_atoms": 0.156, "formation_energy_eV_per_atom": -0.101, "structure_is_by_analogy": true}, {"formula": "TiMo2", "space_group": "I4/mmm", "share_of_atoms": 0.094, "formation_energy_eV_per_atom": -0.147, "structure_is_from": "OQMD"}], "energy_above_that_mixture_meV_per_atom": 24}, "notes_on_the_results": {"notes": ["The crystal lies 37 meV per atom above another structure of this formula, one from OQMD in space group P4/mmm. That structure has a formation energy of −0.214 eV per atom and 15.7 Å³ per atom, and is listed with 4 atoms in its primitive cell. On its own mesh of k-points, that structure's gap is zero in r²SCAN.", "No lower state came from starting with parallel or opposed spins."]}, "run_times": {"relaxation_and_ground_state": ["The learned potential PET-MAD, first guess at the structure, which DFT may not use (4 atoms): 13 s on 4 vCPUs (AMD EPYC).", "r²SCAN single point, 15 runs: from 5 s (4 atoms, 8×8×8 k-mesh, light settings) to 16 s (8 atoms, 256 k-points, spin-polarised, light settings) on 4 vCPUs (AMD EPYC), summing to 2.4 min.", "r²SCAN relaxation, 2 runs (4 atoms): 8 s (9×9×9 k-mesh, 5 steps) and 13 s (15×15×15 k-mesh, 4 steps) on 4 vCPUs (AMD EPYC).", "r²SCAN single point with band energies (4 atoms, 9×9×9 k-mesh, bands at 132 k-points): 6 s on 4 vCPUs (AMD EPYC).", "Together these used 12 vCPU-minutes."]}}